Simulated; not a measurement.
{"formula": "Mg2ZnRuO6", "space_group": "R3", "property": "lattice thermal conductivity", "of": {"temperature_K": 300}, "method": {"name": "the phonons' Boltzmann equation with three-phonon, four-phonon and isotope scattering but none by electrons or spins, and wave-like tunnelling between branches, on forces from r²SCAN", "program": "The DFT code, phono3py 4.13 and FourPhonon 1.3, with our own scripts for the force constants", "known_error": "In our test on six metals, against the lattice's part in published calculations that have the electrons' scattering, three came within 15% and three were about 2 to 4 times too high, and four carbides and nitrides that we checked for their high values were 4 to 9 times too high."}, "notes": ["Mg and Zn are ordered here on sites with like surroundings, over which a real sample may mix them at random. The conductivity is the ordered model's. Scattering by disorder is left out, so the disordered alloy's may be several times lower, above all where it mixes unlike masses.", "The conductivity is a mean over directions, for the perfect lattice as it is at 0 K, whether or not that survives to this temperature.", "The force constants were fitted to the forces in 142 randomly displaced supercells, without the long-range forces of Born charges, which need a gap.", "The forces are those of the ferromagnetic state that was calculated, at 0 K. Heat that the spins carry is left out, and so is their scattering of phonons. That scattering would lower the lattice's part, above all where the spins are disordered.", "In r²SCAN the crystal has no gap, or one of under 0.1 eV. Heat that electrons carry, which is most of a good metal's, is left out, and so is their scattering of phonons. In our test, InAs, InSb and black phosphorus, whose calculated gaps are under 0.1 eV, came within 13% of their measured conductivities. Cu, TiC and θ-TaN came within 15% of the lattice's part in published calculations that have that scattering, but W was 4 times as high. Al was about 2 to 3.5 times as high as published even without it. TiN, HfN, TaC and NbC, which were checked for their high values, were 4 to 9 times as high as published lattice parts.", "The strongest bonds set the cubic forces' share, which says little of a loosely held atom.", "The carriers' medians are weighted by the heat that each mode carries, and that of the free path needn't be the product of the other two. These medians follow whichever modes still carry the heat, so more scattering can raise them.", "Branches are counted from the lowest at each wavevector.", "The phonons' mesh has 1,089 wavevectors, and a listed mode's share of the heat is that of all its equivalent wavevectors together. The modes nearest Γ also stand for the longer waves that the mesh misses, so their shares, and those of the lowest frequencies, depend on the mesh. The four-phonon rates are sampled at random, so the lifetime and share of a mode that is scattered mostly that way can be far off.", "Tunnelling between branches is in the conductivity, and is left out of the shares of the heat and of the medians.", "An element's sites are numbered in the order in which the structure lists them.", "The heat capacity and the diffusivity too are the vibrations' alone.", "The supercells' electrons are smeared by 0.2 eV, which weakens any anomaly that comes from the Fermi surface.", "Wavevectors q are in the reciprocal axes of the conventional cell.", "The remaining notes are on the crystal's structure and ground state.", "Without a U, r²SCAN can turn an insulating oxide or halide with moments into a metal.", "r²SCAN can give a metal moments that are too large, or that the real one lacks, and can choose the wrong order."], "caution": "The crystal's structure or ground state is in some doubt; see the notes after the results.", "values": {"conductivity_W_per_m_K": 2.9, "conductivity_by_axis_W_per_m_K": {"a": 3.0, "b": 3.0, "c": 2.8}, "isotopically_pure_conductivity_W_per_m_K": 3.0, "conductivity_in_100_nm_grains_W_per_m_K": 2.3, "conductivity_by_axis_within_one_100_nm_grain_W_per_m_K": {"a": 2.4, "b": 2.4, "c": 2.2}, "frequency_below_which_heat_is_carried_in_100_nm_grains_cm-1": {"50%": 72, "90%": 226}, "percent_of_heat_by_the_lowest_three_branches_in_100_nm_grains": 82, "lattice_thermal_diffusivity_mm2_per_s": 0.96, "isochoric_heat_capacity_MJ_per_m3_K": 3.06, "heat_carriers": {"median_free_path_nm": 20, "median_speed_km_per_s": 3.4, "median_lifetime_ps": 5.3, "percent_of_heat_capacity_that_carries_half_the_heat": 0.57}, "frequency_below_which_heat_is_carried_cm-1": {"50%": 63, "90%": 174}, "percent_of_heat_by_frequency_cm-1": {"0 to 50": 36, "50 to 100": 44, "100 to 150": 8, "150 to 200": 4, "200 to 250": 2, "250 to 300": 2, "300 to 350": 1, "over 350": 4}, "percent_of_heat_by_branch": {"1": 23, "2": 45, "3": 18, "4": 2, "5": 2, "6": 2, "7 to 30": 9}, "modes_that_carry_the_most_heat": [{"branch": 2, "at": "q = (1/11, 0, 0)", "equivalent_wavevectors": 6, "frequency_cm-1": 25, "speed_km_per_s": 3.9, "lifetime_ps": 31, "percent_of_heat": 6.6}, {"branch": 3, "at": "q = (1/11, 0, 0)", "equivalent_wavevectors": 6, "frequency_cm-1": 48, "speed_km_per_s": 6.8, "lifetime_ps": 8.6, "percent_of_heat": 5.5}, {"branch": 2, "at": "q = (1/11, 0, 1/3)", "equivalent_wavevectors": 6, "frequency_cm-1": 41, "speed_km_per_s": 3.8, "lifetime_ps": 22, "percent_of_heat": 4.5}, {"branch": 2, "at": "q = (0, 1/11, 1/3)", "equivalent_wavevectors": 6, "frequency_cm-1": 41, "speed_km_per_s": 3.8, "lifetime_ps": 22, "percent_of_heat": 4.5}, {"branch": 2, "at": "q = (1/11, 1/11, 0)", "equivalent_wavevectors": 6, "frequency_cm-1": 47, "speed_km_per_s": 3.8, "lifetime_ps": 18, "percent_of_heat": 3.0}, {"branch": 1, "at": "q = (0, 1/11, 1/3)", "equivalent_wavevectors": 6, "frequency_cm-1": 38, "speed_km_per_s": 4.1, "lifetime_ps": 12, "percent_of_heat": 2.9}, {"branch": 3, "at": "q = (0, 0, 1/3)", "equivalent_wavevectors": 2, "frequency_cm-1": 53, "speed_km_per_s": 6.2, "lifetime_ps": 9.6, "percent_of_heat": 2.4}, {"branch": 3, "at": "q = (1/11, 0, 1/3)", "equivalent_wavevectors": 6, "frequency_cm-1": 69, "speed_km_per_s": 6.0, "lifetime_ps": 3.9, "percent_of_heat": 2.0}], "heat_capacity_weighted_anharmonic_linewidth_percent_of_frequency": 2.9, "cubic_forces_at_classical_thermal_displacements_percent_of_harmonic": 18, "four_phonon_percent_of_heat_carrying_phonons_scattering": 22, "tunnelling_percent_of_conductivity": 12}, "structure": {"cell": {"a": 5.114, "c": 13.729}, "sites": [["Mg", "3a", 0, 0, 0], ["Mg", "3a", 0, 0, 0.4965], ["Zn", "3a", 0, 0, 0.2171], ["Ru", "3a", 0, 0, 0.6994], ["O", "9b", 0.0004, 0.3633, 0.4333], ["O", "9b", -0.002, 0.7052, 0.6058]], "relaxed_in": "r²SCAN", "starting_structure": "a calculated one from the Alexandria database"}, "ground_state": {"method": "r²SCAN", "program": "dft", "energy_above_hull_meV_per_atom": 55, "magnetic_order": "ferromagnetic"}, "notes_on_the_results": {"notes": ["The conductivity would be 27% higher without four-phonon scattering, and 1% lower in the relaxation-time approximation.", "Our own correction for the longest sound waves, which phono3py's mesh samples poorly, gives 12% of the conductivity.", "The grains' walls are taken to scatter every phonon. The conductivity in grains includes 0.35 W/(m K) of tunnelling, which was calculated again with the walls' scattering added to the modes' widths. The values by axis within one grain include tunnelling.", "Tunnelling isn't calculated again for the mean values without four-phonon scattering and with one isotope of each element, but is held at 0.35 W/(m K).", "By the fitted force constants, the lowest optical mode at Γ is 125 cm⁻¹, moving the atoms mostly along c, with 73% of its kinetic energy on Zn and 19% on O; and the lowest mode of the waves that double the cell, at q = (0, 0, 3/2), is 89 cm⁻¹, moving the atoms mostly perpendicular to c, with 37% of its kinetic energy on Ru, 33% on O (19% on O1 and 13% on O2) and 21% on Zn. A mode can be low because its atoms are heavy, so these shares needn't show which atom is held most loosely.", "A separate calculation of its harmonic spectrum, by frozen waves, found no imaginary mode at its own wavevectors.", "The remaining notes are on the crystal's structure and ground state.", "The Ru ions lie on a symmetry axis and, by a rough count from the net moment, may have their d level partly filled. Uniform strains that split it led to no clearly lower state, but no run started from a Jahn–Teller distortion that alternates from ion to ion. So r²SCAN could have missed a gap that needs such a distortion, or an order of the orbitals or charges.", "The ground state leaves out spin–orbit coupling, which is strong on Ru, and can change or remove the moments, and with them the order and any gap."]}, "run_times": {"this_property": ["Drawing of randomly displaced supercells: 2 s on 4 vCPUs (AMD EPYC).", "r²SCAN single point, 146 runs (spin-polarised): from 15 s (30 atoms, 60 k-points) to 2.4 min (50 atoms, 98 k-points) on 16 vCPUs, summing to 2.2 h.", "phono3py and FourPhonon, phonon Boltzmann transport with three-phonon scattering and randomly sampled four-phonon processes, after a fit of force constants to given forces (10 atoms, 1,089 three-phonon q-points): 4.6 min on 16 vCPUs (AMD EPYC).", "Together these used 37 vCPU-hours."]}}